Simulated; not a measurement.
{"formula": "Ti3ZnC", "space_group": "C2/m", "property": "orbital make-up of the electronic states", "method": {"name": "r²SCAN, with Löwdin's projections of the states", "program": "our DFT code", "known_error": "In our tests on 61 crystals, our DFT code and VASP agreed within 0.05 eV on a centre and 1 point on a share nine times in ten, but another choice of orbitals often changes a share by 10 to 60% of itself, and typically moves a centre by 0.1 eV, or by 0.3 for an early metal's d and 0.7 for a metal's p."}, "notes": ["Our DFT code projects the states on free atoms' orbitals, made orthogonal by Löwdin's method, and our own script averages over energy, so counts and shares are approximate.", "A shell's centre is the mean energy of the middle 80% of its filled states, over all its element's atoms, and its marks are the means around their 10% and 90% points. Its count includes its share of the bonds, so a formally empty shell has one too.", "In our tests against measurement (in arXiv:1505.05245 and arXiv:2007.11150), r²SCAN put the d states of Zn and Cd 1.6 to 3.2 eV too high.", "Energies are from the Fermi level, and states are counted down to −17 eV. A shell may have gaps between its marks, so its centre is a mean and needn't be a level. Weight in a distant band can pull a mark far out, and the centre too.", "Densities of states are of both spins, and are converged to about 5%, except beside narrow peaks and in dips. Those at the Fermi level are averaged over about 0.1 eV, so beside a steep edge they take in its tail.", "The rest of the states lies in shells that aren't named, such as most elements' outer s, or in no orbital, as between the atoms. Most metals' empty p shells aren't projected on, so their neighbours' counts and shares take in part of that weight."], "values": {"filled_shells": {"Ti 3d": {"electrons_per_atom": 2.9, "centre_eV": -1.65, "lower_mark_eV": -5.1, "upper_mark_eV": -0.2}, "Zn 3d": {"electrons_per_atom": 9.9, "centre_eV": -7.09, "lower_mark_eV": -7.4, "upper_mark_eV": -6.8}, "C 2p": {"electrons_per_atom": 3.4, "centre_eV": -3.44, "lower_mark_eV": -4.7, "upper_mark_eV": -2.1}}, "states_at_the_fermi_level_per_eV_per_atom": 0.52, "mean_states_per_eV_per_atom_in_ranges_from_the_fermi_level": {"−1.5 to 0 eV": 0.87, "−0.3 to 0 eV": 0.87, "0 to 0.3 eV": 0.44, "0 to 1.5 eV": 0.71}, "shares_at_the_fermi_level_percent": {"Ti 3d": 87, "C 2p": 2, "Zn 3d": 1, "the rest": 10}, "states_at_the_fermi_level_per_eV_per_atom_of_its_element": {"Ti 3d": 0.76, "Zn 3d": 0.014, "C 2p": 0.061}}, "structure": {"cell": {"a": 9.687, "b": 4.319, "c": 7.319, "beta": 113.36}, "sites": [["Ti", "4i", 0.1095, 0, 0.2026], ["Ti", "4i", 0.1468, 0, 0.6578], ["Ti", "4i", 0.3601, 0, 0.0704], ["Zn", "4i", 0.3965, 0, 0.5624], ["C", "4i", 0.1229, 0, 0.9254]], "relaxed_in": "r²SCAN", "starting_structure": "a calculated one from the Alexandria database"}, "ground_state": {"method": "r²SCAN", "program": "our DFT code", "energy_above_hull_meV_per_atom": 42, "magnetic_order": "none"}, "notes_on_the_results": {"notes": ["Within 1.5 eV of the Fermi level the density of states, per eV and atom and averaged over about 0.1 eV, is highest (1.10) at −0.30 eV. It stays above half of that from −1.33 to −0.03 eV. Within 1.5 eV of the Fermi level it is lowest (0.42) at +0.40 eV.", "The remaining notes are on the crystal's structure and ground state.", "The crystal lies 42 meV per atom above another structure of this formula, one built by analogy with a form of Ti₃NiC, in space group Cmcm."]}, "run_times": {"this_property": ["Our DFT code, r²SCAN single point with density of states (10 atoms, 486 k-points, 2,890-point k-mesh for the density of states): 57 s on 16 vCPUs (Intel Xeon)."]}}